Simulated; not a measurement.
{"formula": "BaMgRhIn2", "space_group": "P4/mmm", "property": "Bader charges", "method": {"name": "r²SCAN, with Bader's analysis of the density", "program": "our DFT code", "known_error": "In our tests on over 100 crystals, our DFT code's and VASP's mean charges of an element differed by 0.01 e in the median, and by about 0.3 e at most, in perchlorates, where our DFT code's match a calculation with all the electrons."}, "notes": ["A Bader charge is not an oxidation state: in a salt it's usually smaller, and in an alloy it also counts how the atoms share the space.", "Our own script averages the atoms' charges, and gives any maximum of the density on a bond between two like atoms of a non-metal or metalloid to those atoms.", "Electrons between the atoms, as in an electride, count as an atom's unless the density has a maximum there."], "caution": "The crystal's structure or ground state is in some doubt; see the notes after the results.", "values": {"mean_charges_e": {"Ba": 1.07, "Mg": 1.3, "Rh": -2.02, "In": -0.17}, "mean_basin_volumes_Å3": {"Ba": 30.6, "Mg": 10.9, "Rh": 33.8, "In": 30.5}}, "structure": {"cell": {"a": 5.178, "c": 5.085}, "sites": [["Ba", "1a", 0, 0, 0], ["Mg", "1c", 0.5, 0.5, 0], ["Rh", "1d", 0.5, 0.5, 0.5], ["In", "2e", 0, 0.5, 0.5]], "relaxed_in": "r²SCAN", "starting_structure": "a calculated one from the Alexandria database"}, "ground_state": {"method": "r²SCAN", "program": "our DFT code", "energy_above_hull_meV_per_atom": 80, "magnetic_order": "ferromagnetic"}, "notes_on_the_results": {"notes": ["The remaining notes are on the crystal's structure and ground state.", "DFT often gives a metal weak moments that the real one lacks, so this one's may not be real."]}, "run_times": {"this_property": ["Our DFT code, r²SCAN single point with Bader charges (5 atoms, 640 k-points, spin-polarised): 61 s on 4 vCPUs (AMD EPYC)."]}}